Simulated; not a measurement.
{"formula": "YZn2Sn", "space_group": "P4/mmm", "property": "optical response and colour of a metal", "method": {"name": "r²SCAN", "program": "dft", "known_error": "In our tests on 21 metals, its reflectance near 633 nm missed the measured one by 4 percentage points in the median, but by 19 to 28 in copper, TiN and AuAl₂, and in an earlier test by 38 in VN."}, "notes": ["The spectrum is that of independent particles, without local fields or spin–orbit coupling. The free electrons' damping isn't calculated, but taken as 0.1 eV. The transitions between bands are smeared by 0.1 eV, and their lifetimes, which would smooth peaks and dips, are left out.", "A reflectance is a flat surface's at normal incidence, and the colour is that of its mirror reflection in daylight. They and ε are means over polarisations. The film is free-standing and has that mean ε, and the sunlight is AM1.5G. The sphere is far smaller than the wavelength, and a value for a range is a mean over photon energy.", "The lowest plasmon is taken as the first energy at which ε₁ rises through zero with an ε₂ under 2, or under 5 if that zero is sharp. The strongest peak of energy loss can lie far higher. Over 8 eV ε₁ often grazes zero, so the plasmon can be many eV wide, and another zero could have counted. Its energy hasn't been tested against measurement.", "The remaining notes are on the crystal's structure and ground state.", "r²SCAN puts grey tin, the reference for Sn, about 0.1 eV per atom too far below white tin, the metal (against the real difference in Mehl et al., arXiv:2010.07168). So a metal's formation energy can be about 0.1 eV too high for each Sn atom, as our fit to measured intermetallics also finds, with a wide scatter. That changes its energy above the hull only where elemental Sn is a competing phase."], "values": {"unscreened_plasma_energy_of_free_electrons_eV": 5.68, "polarisation_of_plasmon_and_onset": "none, as they are those of the mean ε", "lowest_plasmon_eV": 13.79, "interband_onset_eV": null, "reflectance_percent": {"450 nm": 69, "550 nm": 67, "633 nm": 65, "650 nm": 65}, "permittivity_at_633_nm": {"ε1": -7.8, "ε2": 32}, "interband_ε2": {"0.5 eV": 20, "0.75 eV": 20, "1 eV": 26, "1.25 eV": 37, "1.5 eV": 38, "2 eV": 31, "3 eV": 11, "5 eV": 7.8}, "plasmonic_quality_−ε1/ε2_at_633_nm": 0.24, "colour_CIELAB": {"L*": 85, "a*": -1, "b*": -2, "C*": 2}, "sunlight_absorbed_by_an_opaque_piece_percent": 34, "daylight_through_a_10_nm_film_percent": 14, "width_of_hyperbolic_range_eV": 0.0, "absorption_of_a_small_sphere_in_water_um2_per_um3": {"400 to 700 nm": 12, "700 to 1350 nm": 3.8}, "mean_interband_ε2_from_800_to_2500_nm": 28}, "structure": {"cell": {"a": 4.337, "c": 4.353}, "sites": [["Y", "1a", 0, 0, 0], ["Zn", "2e", 0, 0.5, 0.5], ["Sn", "1c", 0.5, 0.5, 0]], "relaxed_in": "r²SCAN", "starting_structure": "a calculated one from the Alexandria database"}, "ground_state": {"method": "r²SCAN", "program": "dft", "energy_above_hull_meV_per_atom": 125, "magnetic_order": "none"}, "notes_on_the_results": {"notes": ["The free electrons' plasma energy is 5.68 eV (5.7 across c and 5.6 along c). The mean ε₁ first rises through zero at 0.94 eV, but with an ε₂ of 26 that is too damped to count as a plasmon. The lowest zero that is sharp, or has little loss, is the plasmon at 13.79 eV.", "Up to 8 eV, the mean ε₂ of the transitions between bands has local peaks of 39 at 1.4 eV and 7.8 at 5.1 eV. It is already over 1 at 0.3 eV, the lowest energy that is looked at, so no onset is given. A clear window, in which it stays under 1 just above the plasmon, is looked for only where the plasmon lies under 5 eV.", "At 633 nm, depending on the polarisation, it reflects 64% across c and 68% along c, a contrast of 4 points.", "The absorption of a small sphere of it in water has no strong, clear peak between 0.5 and 5 eV, but rises to 66 μm² per μm³ by 5 eV. The sphere's plasmon needs ε₁ near −3.5 and a small ε₂.", "From 1.40 eV to 1.77 eV, ε₁ is negative for one polarisation and positive for another. But to count as hyperbolic it has to be larger in size than ε₂ in both, and no such range is 0.05 eV wide. Within that stretch it comes nearest at 1.59 eV, where ε is −5.3 + 35i across c and 5.8 + 40i along c."]}, "run_times": {"this_property": ["r²SCAN single point with independent-particle optics (4 atoms, 686 k-points, 56 bands, k·p interpolation between the k-points): 51 s on 4 vCPUs (Intel Xeon)."]}}